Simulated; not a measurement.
{"formula": "Co2Rh4Ir5", "space_group": "C2/m", "property": "orbital make-up of the electronic states", "method": {"name": "r²SCAN, with Löwdin's projections of the states", "program": "our DFT code", "known_error": "In our tests on 61 crystals, our DFT code and VASP agreed within 0.05 eV on a centre and 1 point on a share nine times in ten, but another choice of orbitals often changes a share by 10 to 60% of itself, and typically moves a centre by 0.1 eV, or by 0.3 for an early metal's d and 0.7 for a metal's p."}, "notes": ["Our DFT code projects the states on free atoms' orbitals, made orthogonal by Löwdin's method, and our own script averages over energy, so counts and shares are approximate.", "A shell's centre is the mean energy of the middle 80% of its filled states, over all its element's atoms, and its marks are the means around their 10% and 90% points. Its count includes its share of the bonds, so a formally empty shell has one too.", "Energies are from the Fermi level, and states are counted down to −12 eV. A shell may have gaps between its marks, so its centre is a mean and needn't be a level. Weight in a distant band can pull a mark far out, and the centre too.", "Densities of states are of both spins, and are converged to about 5%, except beside narrow peaks and in dips. Those at the Fermi level are averaged over about 0.1 eV, so beside a steep edge they take in its tail.", "The rest of the states lies in shells that aren't named, such as most elements' outer s, or in no orbital, as between the atoms. Most metals' empty p shells aren't projected on, so their neighbours' counts and shares take in part of that weight.", "These states are calculated without spin–orbit coupling, which would split Ir 5d.", "The remaining notes are on the crystal's structure and ground state.", "r²SCAN puts the magnetic metals Cr, Fe and Co too low in energy beside many of their compounds, so one that has been made can seem unstable, most of all where that element is among its competing phases.", "r²SCAN can give a metal moments that are too large, or that the real one lacks, and can choose the wrong order."], "structure": {"cell": {"a": 17.52, "b": 2.685, "c": 6.547, "beta": 104.66}, "sites": [["Co", "4i", 0.0898, 0, 0.7283], ["Rh", "4i", 0.181, 0, 0.456], ["Rh", "4i", 0.4563, 0, 0.6333], ["Ir", "2a", 0, 0, 0], ["Ir", "4i", 0.2748, 0, 0.1834], ["Ir", "4i", 0.3643, 0, 0.9142]], "relaxed_in": "r²SCAN", "starting_structure": "a calculated one from the Alexandria database"}, "values": {"filled_shells": {"Co 3d": {"electrons_per_atom": 7.6, "centre_eV": -2.69, "lower_mark_eV": -5.0, "upper_mark_eV": -0.6}, "Rh 4d": {"electrons_per_atom": 8.2, "centre_eV": -3.15, "lower_mark_eV": -5.7, "upper_mark_eV": -0.7}, "Ir 5d": {"electrons_per_atom": 7.8, "centre_eV": -3.81, "lower_mark_eV": -6.6, "upper_mark_eV": -0.9}}, "states_at_the_fermi_level_per_eV_per_atom": 1.06, "mean_states_per_eV_per_atom_in_ranges_from_the_fermi_level": {"−1.5 to 0 eV": 1.18, "−0.3 to 0 eV": 1.09, "0 to 0.3 eV": 1.06, "0 to 1.5 eV": 1.07}, "shares_at_the_fermi_level_percent": {"Ir 5d": 37, "Rh 4d": 37, "Co 3d": 21, "the rest": 5}, "states_at_the_fermi_level_per_eV_per_atom_of_its_element": {"Co 3d": 1.2, "Rh 4d": 1.07, "Ir 5d": 0.87}}, "ground_state": {"method": "r²SCAN", "program": "our DFT code", "energy_above_hull_meV_per_atom": 43, "magnetic_order": "antiferromagnetic"}, "notes_on_the_results": {"notes": ["Within 1.5 eV of the Fermi level the density of states, per eV and atom and averaged over about 0.1 eV, is highest (1.31) at +0.85 eV. Within 1.5 eV of the Fermi level it is lowest (0.51) at the upper end of that range."]}, "run_times": {"this_property": ["Our DFT code, r²SCAN single point with density of states (22 atoms, 13×13×13 k-mesh, 25×25×25 k-mesh for the density of states, spin-polarised): 55 min on 32 vCPUs (AMD EPYC)."]}}